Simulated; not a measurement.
{"material": "amorphous SiO₂/largely crystalline HfO₂ with an oxide layer of 75% Nd and 25% Sr", "family": "dipole layers between amorphous silica and largely crystalline hafnia", "design": {"dopant": "Nd", "codopant": "Sr", "share": 25}, "added_cations_1e14_per_cm2": {"Nd": 5.44, "Sr": 1.81}, "method": "Learned potentials made this structure. NEP89 quenched the two films, and PET-MAD relaxed them, and then, with every mass set to 25 u, melted the middle of the stack at 5000 K, held it at 3200 K for 4.5 ps, cooled it to 1400 K in 9 ps and then to 100 K, and relaxed it. r²SCAN in our DFT code at 500 eV (PAW, Γ point, dipole correction) then relaxed it for up to 12 steps, towards 0.12 eV/Å. Atoms tagged 0 stayed where the potentials put them, and those tagged 2 moved as one body. The undoped stacks' and crystalline oxides' values were calculated beforehand in our DFT code, with the same PAW files. A threshold shift is the vacuum step of a blank, which is the same stack with a layer of HfO₂, less this stack's. The learned potential is poor for open 4f shells, so it melted La in place of Nd, and only the DFT relaxation tells the two apart. There Nd is trivalent, with its 4f electrons held in the core, so their levels are left out of the gap.", "check_against_measurements": "This method missed its check: for six elements, differences between mean shifts were 0.32 V off, where 0.25 was allowed and predicting no change gives 0.44. That supports a large change's direction, and not its size. The other quantities are unchecked. No measured shift was compared for Nd. Measured with Sr alone, in other stacks: the most negative of five caps of unknown dose (Kirsch et al., Applied Physics Letters, 2008), whose shifts were 0.25 to 0.6 V in size (Sivasubramani et al., VLSI Symposium 2007).", "limits": "There is no silicon channel, gate metal or fixed charge, and the layer was put at the interface by hand. The potentials have no explicit long-range electrostatics. PET-MAD's energies favour large dipoles more than r²SCAN's do, so it probably exaggerates differences between layers. The slab's free faces can set its gap. The melt's height is fixed by an assumed volume for each oxide, which the added thickness mostly repeats.", "note": "This is one small glass. Its step scatters from glass to glass by 0.6 to 1.2 V, depending on the layer, so only the mean of many is a prediction. A state's shares are as our DFT code divides it among the atoms, and another division would give other shares.", "caution": "Some of these results are doubtful; see the notes after them.", "zero_of_the_shifts": "The blank only adds HfO₂ to HfO₂, which should shift nothing, yet its vacuum step lies 0.26 ± 0.05 V from that of the stack with no layer, for an unknown cause. So the zero of these shifts is unsure by about that much, and those from the blank were mostly more negative than the measured ones.", "threshold_shift_of_all_cells_V": {"mean": -0.916, "standard_error": 0.079, "cells": 127, "mean_from_the_stack_with_no_layer": -0.652}, "r2SCAN": {"vacuum_step_hafnia_less_silica_eV": -0.646, "slab_gap_eV": 3.239, "highest_filled_state_shares": {"O": 0.93, "Si": 0.07, "Hf": 0.0, "Nd": 0.0, "Sr": 0.0}, "lowest_empty_state_shares": {"O": 0.41, "Si": 0.0, "Hf": 0.58, "Nd": 0.01, "Sr": 0.0}, "threshold_shift_V": -0.981, "largest_force_left_eV_per_angstrom": 0.116, "dopants": {"Nd": {"effective_coordination_number": 5.63, "oxygen_bond_angstrom": 2.399, "share_of_its_oxygens_on_Si": 0.4, "share_of_its_oxygens_on_Hf": 0.68}, "Sr": {"effective_coordination_number": 5.95, "oxygen_bond_angstrom": 2.634, "share_of_its_oxygens_on_Si": 0.91, "share_of_its_oxygens_on_Hf": 0.09}}, "Si_O_Si_bridges": 42, "oxygens_on_one_Si": 12, "O_O_bonds": 0}, "structure_from_the_learned_potentials": {"cell_angstrom": [10.5, 10.5, 30.0], "elements": "O O O Si O Si Si Si O O O O O O Si O Si Si O O O O O O Si O Si O O Si Si Si O Si O O O Si Si O O O O O O O O Si O O O Si O Si O O O O O O Si O Si O Si O Si O Si O Si O O O O O O O Hf O O O O O O Hf Hf Hf O Hf O Hf O O Hf O O O O O O O O O O Hf O O Hf O O O O Hf O Hf Hf O O O O Hf O Hf O O Hf O O O Hf Hf O O Hf Hf Hf Hf O Hf Hf O O Hf O Nd O Nd Nd Sr O O O O Nd Sr O Nd Nd O O O O", "tags": "1010001111111110011110001100010101011111001110111010111000000010011100001121121121221222111112221212112112221122111122222121122111112122222122211111111111111111111", "positions_angstrom": [[2.329, 10.216, 13.029], [4.009, 0.845, 6.045], [0.835, 1.78, 13.717], [4.506, 9.771, 6.16], [3.148, 3.468, 6.513], [2.521, 4.906, 7.109], [3.437, 4.792, 10.029], [9.286, 2.916, 9.603], [5.118, 10.424, 12.529], [0.904, 6.905, 12.378], [7.484, 1.322, 15.383], [9.196, 8.578, 10.539], [2.155, 5.485, 10.717], [9.481, 6.375, 14.214], [6.12, 0.26, 11.275], [4.399, 2.02, 8.406], [7.486, 9.611, 6.352], [4.221, 1.918, 10.031], [2.116, 6.75, 15.235], [3.343, 0.776, 10.808], [8.339, 8.823, 13.278], [7.993, 0.663, 6.21], [10.472, 0.589, 6.595], [8.596, 8.468, 5.938], [3.581, 0.625, 12.447], [3.557, 7.608, 11.209], [9.773, 7.464, 6.493], [3.448, 8.718, 5.449], [9.188, 4.302, 8.623], [3.293, 5.677, 15.602], [3.411, 1.947, 7.108], [10.295, 5.834, 12.937], [0.634, 7.739, 5.604], [10.315, 3.025, 13.771], [2.069, 1.305, 7.766], [3.716, 1.96, 13.29], [2.425, 4.427, 16.287], [8.851, 9.542, 11.946], [1.998, 7.025, 11.152], [9.027, 2.784, 12.857], [2.666, 6.396, 6.401], [0.243, 10.16, 8.99], [7.703, 0.141, 11.531], [3.486, 3.274, 10.449], [0.558, 4.457, 13.437], [9.349, 5.873, 6.42], [5.745, 9.729, 10.1], [0.788, 0.168, 13.393], [1.256, 7.958, 10.068], [8.902, 1.745, 8.489], [7.955, 3.428, 10.522], [9.834, 4.478, 7.134], [4.835, 5.449, 10.507], [8.173, 3.893, 12.059], [0.084, 2.744, 10.406], [1.863, 9.152, 7.289], [10.144, 7.732, 8.07], [6.03, 9.548, 5.579], [9.42, 3.087, 6.329], [0.948, 4.583, 7.283], [9.185, 1.55, 6.889], [3.348, 5.159, 8.466], [5.046, 7.048, 10.711], [7.209, 9.273, 7.915], [2.166, 7.961, 6.175], [9.125, 5.325, 11.863], [10.449, 8.645, 9.441], [6.312, 7.247, 11.632], [1.078, 0.036, 7.651], [4.611, 9.432, 7.758], [5.838, 8.989, 8.713], [5.655, 7.423, 9.101], [10.142, 7.813, 16.993], [0.271, 9.961, 14.756], [1.795, 4.303, 24.498], [3.081, 2.481, 18.446], [9.469, 1.062, 17.388], [4.234, 0.794, 24.548], [10.092, 7.791, 19.013], [8.323, 4.097, 20.55], [1.83, 2.557, 22.542], [4.861, 1.894, 16.673], [1.794, 0.803, 24.495], [7.046, 7.798, 24.499], [0.757, 0.718, 20.893], [5.671, 4.298, 23.025], [0.423, 4.3, 23.023], [8.34, 6.046, 24.123], [0.752, 4.331, 20.948], [6.983, 2.546, 20.433], [8.719, 9.244, 19.336], [2.142, 6.035, 20.443], [9.447, 4.124, 17.571], [4.236, 4.296, 24.549], [5.671, 0.796, 23.026], [9.484, 0.799, 24.551], [6.301, 7.832, 20.884], [1.832, 9.548, 22.541], [0.453, 2.544, 19.12], [9.487, 4.298, 24.549], [8.785, 6.348, 19.54], [0.822, 6.0, 18.837], [9.803, 2.551, 22.733], [2.324, 0.533, 16.785], [0.859, 9.503, 18.834], [8.338, 9.546, 24.124], [9.808, 9.551, 22.735], [4.554, 2.546, 22.735], [6.937, 9.716, 20.316], [8.331, 0.999, 20.347], [7.081, 6.049, 22.54], [9.806, 6.049, 22.73], [3.131, 7.748, 20.121], [8.049, 2.726, 16.694], [5.846, 9.651, 18.65], [9.926, 0.567, 19.265], [8.336, 2.548, 24.126], [4.556, 9.545, 22.733], [7.082, 9.543, 22.542], [7.046, 4.3, 24.496], [1.796, 7.797, 24.492], [4.035, 0.578, 17.856], [1.832, 6.045, 22.537], [9.89, 4.504, 19.454], [0.598, 7.792, 20.877], [4.556, 6.046, 22.733], [0.42, 0.802, 23.026], [3.197, 0.505, 19.883], [3.154, 4.389, 20.093], [6.021, 6.215, 18.68], [2.116, 9.442, 20.469], [2.156, 2.536, 20.249], [9.488, 7.796, 24.545], [5.839, 0.859, 20.905], [0.423, 7.797, 23.021], [5.674, 7.796, 23.026], [3.087, 6.045, 24.121], [3.086, 2.548, 24.124], [4.236, 7.795, 24.549], [6.978, 5.936, 20.388], [3.088, 9.545, 24.123], [7.08, 2.547, 22.543], [7.043, 0.797, 24.496], [5.435, 7.861, 17.531], [5.713, 1.737, 10.699], [0.086, 5.64, 16.083], [6.898, 2.699, 18.453], [4.866, 4.087, 17.871], [1.752, 8.879, 16.255], [7.9, 6.224, 9.888], [4.38, 5.13, 14.555], [6.725, 4.049, 16.092], [9.845, 3.198, 15.319], [6.712, 8.097, 16.088], [5.462, 2.895, 14.392], [6.796, 6.564, 13.941], [10.27, 10.313, 12.181], [8.394, 9.745, 15.522], [1.248, 2.415, 16.764], [6.872, 4.275, 12.877], [5.818, 4.265, 20.837], [4.169, 6.324, 16.854], [3.897, 9.107, 17.129]]}, "structure_after_r2SCAN": {"cell_angstrom": [10.5, 10.5, 30.0], "elements": "O O O Si O Si Si Si O O O O O O Si O Si Si O O O O O O Si O Si O O Si Si Si O Si O O O Si Si O O O O O O O O Si O O O Si O Si O O O O O O Si O Si O Si O Si O Si O Si O O O O O O O Hf O O O O O O Hf Hf Hf O Hf O Hf O O Hf O O O O O O O O O O Hf O O Hf O O O O Hf O Hf Hf O O O O Hf O Hf O O Hf O O O Hf Hf O O Hf Hf Hf Hf O Hf Hf O O Hf O Nd O Nd Nd Sr O O O O Nd Sr O Nd Nd O O O O", "tags": "1010001111111110011110001100010101011111001110111010111000000010011100001121121121221222111112221212112112221122111122222121122111112122222122211111111111111111111", "positions_angstrom": [[2.723, 10.172, 13.067], [4.009, 0.845, 6.045], [1.251, 1.767, 13.373], [4.506, 9.771, 6.16], [3.148, 3.468, 6.513], [2.521, 4.906, 7.109], [3.531, 4.803, 10.027], [9.405, 2.9, 9.562], [5.468, 10.494, 12.522], [1.101, 7.047, 12.332], [8.204, 1.297, 15.288], [9.358, 8.518, 10.566], [2.282, 5.531, 10.732], [9.849, 6.284, 14.168], [6.378, 0.29, 11.198], [4.399, 2.02, 8.406], [7.486, 9.611, 6.352], [4.376, 1.942, 10.039], [2.866, 6.866, 15.168], [3.572, 0.822, 10.907], [8.644, 8.885, 13.29], [7.993, 0.663, 6.21], [10.472, 0.589, 6.595], [8.596, 8.468, 5.938], [3.931, 0.677, 12.525], [3.705, 7.666, 11.187], [9.773, 7.464, 6.493], [3.448, 8.718, 5.449], [9.188, 4.302, 8.623], [3.894, 5.676, 15.63], [3.411, 1.947, 7.108], [10.595, 5.852, 12.822], [0.634, 7.739, 5.604], [10.821, 3.059, 13.559], [2.069, 1.305, 7.766], [4.113, 1.982, 13.398], [2.811, 4.515, 16.101], [9.114, 9.554, 11.921], [2.163, 7.095, 11.088], [9.402, 2.86, 12.839], [2.666, 6.396, 6.401], [0.243, 10.16, 8.99], [7.97, 0.139, 11.43], [3.638, 3.294, 10.471], [0.99, 4.506, 13.154], [9.349, 5.873, 6.42], [5.868, 9.728, 10.102], [1.15, 0.14, 13.272], [1.413, 7.955, 9.945], [8.902, 1.745, 8.489], [8.152, 3.366, 10.568], [9.834, 4.478, 7.134], [4.934, 5.457, 10.494], [8.505, 3.92, 12.034], [0.283, 2.762, 10.22], [1.863, 9.152, 7.289], [10.144, 7.732, 8.07], [6.03, 9.548, 5.579], [9.42, 3.087, 6.329], [0.948, 4.583, 7.283], [9.185, 1.55, 6.889], [3.348, 5.159, 8.466], [5.17, 7.048, 10.721], [7.209, 9.273, 7.915], [2.166, 7.961, 6.175], [9.409, 5.359, 11.763], [10.548, 8.623, 9.421], [6.465, 7.222, 11.609], [1.078, 0.036, 7.651], [4.611, 9.432, 7.758], [5.838, 8.989, 8.713], [5.655, 7.423, 9.101], [10.989, 7.858, 16.821], [0.687, 9.991, 14.674], [2.902, 4.307, 24.268], [3.863, 2.56, 18.146], [10.328, 1.112, 17.232], [5.341, 0.798, 24.318], [11.091, 7.806, 18.834], [9.329, 4.101, 20.317], [2.937, 2.56, 22.312], [5.675, 1.975, 16.452], [2.901, 0.807, 24.265], [8.153, 7.801, 24.269], [1.799, 0.726, 20.656], [6.778, 4.301, 22.795], [1.53, 4.304, 22.793], [9.447, 6.05, 23.893], [1.815, 4.327, 20.702], [7.981, 2.55, 20.218], [9.74, 9.254, 19.195], [3.188, 6.059, 20.18], [10.333, 4.159, 17.386], [5.344, 4.3, 24.319], [6.778, 0.799, 22.796], [10.591, 0.803, 24.321], [7.323, 7.826, 20.68], [2.939, 9.552, 22.311], [1.351, 2.56, 18.924], [10.594, 4.302, 24.319], [9.767, 6.375, 19.328], [1.798, 6.036, 18.639], [10.91, 2.555, 22.503], [3.076, 0.647, 16.405], [1.863, 9.512, 18.576], [9.445, 9.55, 23.894], [10.915, 9.555, 22.505], [5.662, 2.55, 22.506], [7.935, 9.709, 20.092], [9.326, 1.024, 20.122], [8.188, 6.052, 22.31], [10.913, 6.052, 22.5], [4.199, 7.769, 19.827], [8.821, 2.762, 16.474], [6.844, 9.534, 18.458], [10.898, 0.577, 19.058], [9.444, 2.552, 23.896], [5.663, 9.549, 22.503], [8.19, 9.546, 22.312], [8.153, 4.304, 24.266], [2.903, 7.8, 24.262], [4.708, 0.679, 17.527], [2.939, 6.048, 22.307], [10.879, 4.536, 19.238], [1.693, 7.82, 20.651], [5.664, 6.05, 22.503], [1.527, 0.805, 22.796], [4.182, 0.562, 19.604], [4.196, 4.412, 19.835], [6.906, 6.177, 18.507], [3.16, 9.46, 20.207], [3.094, 2.585, 20.008], [10.595, 7.8, 24.315], [6.861, 0.854, 20.69], [1.53, 7.801, 22.791], [6.782, 7.799, 22.796], [4.194, 6.049, 23.891], [4.193, 2.551, 23.894], [5.343, 7.799, 24.319], [7.967, 5.939, 20.153], [4.195, 9.548, 23.893], [8.187, 2.55, 22.313], [8.15, 0.8, 24.266], [6.086, 7.853, 17.512], [5.924, 1.743, 10.577], [0.759, 5.729, 15.885], [7.749, 2.736, 18.259], [5.788, 4.112, 17.761], [2.433, 8.999, 16.008], [7.999, 6.233, 9.888], [4.996, 5.03, 14.647], [7.49, 4.074, 15.91], [10.557, 3.225, 15.149], [7.277, 8.044, 16.003], [6.016, 2.894, 14.333], [7.198, 6.542, 13.964], [10.595, 10.236, 12.096], [8.949, 9.691, 15.499], [1.875, 2.482, 16.588], [7.214, 4.308, 12.851], [6.836, 4.263, 20.634], [4.774, 6.209, 16.931], [4.578, 9.141, 17.029]]}, "notes_on_the_results": {"known_limit": "Where our DFT code holds a lanthanide's 4f shell in the core, it uses pslibrary's PAW files with an added f projector. That projector was set by agreement with VASP, so a repeat in VASP isn't wholly independent. "}, "run_times": ["melt and quench of 2 cells with the learned potential PET-MAD, 64 runs (163 atoms): 2,033 to 6,012 s each on 4 vCPUs (AMD EPYC, Intel Xeon).", "r²SCAN relaxation in our DFT code, 127 runs (163 atoms): 137 to 803 s each on 16 vCPUs (AMD EPYC, Intel Xeon).", "HSE06 single point in our DFT code, 4 runs (163 atoms): 498 to 912 s each on 16 vCPUs (AMD EPYC, Intel Xeon)."]}